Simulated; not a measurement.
{"formula": "Ir5ZnAl4", "space_group": "P4/mmm", "property": "electric field gradients and quadrupole couplings", "method": {"name": "r²SCAN", "program": "dft", "known_error": "These runs use's own PAW data, which differ from the ground state's."}, "notes": ["The gradients are for atoms at rest. Vzz is the tensor's principal value of largest size. A coupling is the size of eQVzz/h, for the isotope's tabulated quadrupole moment Q (Stone, IAEA, INDC(NDS)-0833, 2021). A site's number counts its element's sites in the structure's order.", "Spin–orbit coupling is left out, which can move the gradients at and beside Ir. In our tests it moved some heavy elements' by next to nothing, and Bi's in Bi₂Se₃ by over half."], "caution": "Some of these results are doubtful; see the notes after them.", "values": {"sites": {"Ir1": {"Vzz_1e21_V_per_m2": -3.12, "asymmetry": 0.0, "Vzz_axis": "along c", "isotope": "191Ir", "quadrupole_coupling_size_MHz": 61.6, "highest_NQR_line_MHz": 30.8}, "Ir2": {"Vzz_1e21_V_per_m2": -2.18, "asymmetry": 0.0, "Vzz_axis": "along c", "isotope": "191Ir", "quadrupole_coupling_size_MHz": 43.0, "highest_NQR_line_MHz": 21.5}, "Ir3": {"Vzz_1e21_V_per_m2": 4.76, "asymmetry": 0.0, "Vzz_axis": "along c", "isotope": "191Ir", "quadrupole_coupling_size_MHz": 93.8, "highest_NQR_line_MHz": 46.9}, "Zn": {"Vzz_1e21_V_per_m2": 0.37, "asymmetry": 0.0, "isotope": "67Zn", "quadrupole_coupling_size_MHz": 1.1, "highest_NQR_line_MHz": 0.329}, "Al1": {"Vzz_1e21_V_per_m2": 0.05, "asymmetry": 0.0, "isotope": "27Al", "quadrupole_coupling_size_MHz": 0.165, "highest_NQR_line_MHz": 0.05}, "Al2": {"Vzz_1e21_V_per_m2": 0.08, "asymmetry": 0.0, "isotope": "27Al", "quadrupole_coupling_size_MHz": 0.267, "highest_NQR_line_MHz": 0.08}}}, "structure": {"cell": {"a": 2.991, "c": 14.986}, "sites": [["Ir", "1a", 0, 0, 0], ["Ir", "2g", 0, 0, 0.1988], ["Ir", "2g", 0, 0, 0.3966], ["Zn", "1d", 0.5, 0.5, 0.5], ["Al", "2h", 0.5, 0.5, 0.1008], ["Al", "2h", 0.5, 0.5, 0.3029]], "relaxed_in": "r²SCAN", "starting_structure": "a calculated one from the Alexandria database"}, "ground_state": {"method": "r²SCAN", "program": "dft", "energy_above_hull_meV_per_atom": 6, "magnetic_order": "none"}, "notes_on_the_results": {"notes": ["At Ir2, a coarser mesh of k-points changes the gradient by 9%.", "By Löwdin's projections in the DFT code, Ir1's d orbitals hold 8.19 electrons, and dxy + dx²−y² − (dxz + dyz)/2 − dz² is 0.00, with z along the axis of Vzz; Ir2's d orbitals hold 8.19 electrons, and dxy + dx²−y² − (dxz + dyz)/2 − dz² is 0.00, with z along the axis of Vzz; Ir3's d orbitals hold 8.33 electrons, and dxy + dx²−y² − (dxz + dyz)/2 − dz² is 0.00, with z along the axis of Vzz. These counts move charge from anions to cations, so they compare only between sites with like neighbours, and to about 0.03 electron. A positive imbalance makes Vzz more positive, but uneven p orbitals, which aren't counted, often outweigh it.", "The gradient at Ir1, Ir2 and Ir3 is less sure than the known error says.", "At Zn, Al1 and Al2, a coarser mesh of k-points may change the gradient by up to a quarter, or by 0.04 × 10²¹ V/m² where it is small."]}, "run_times": {"this_property": ["r²SCAN single point with electric field gradients (10 atoms, 2,888 k-points): 1.8 min on 4 vCPUs (Intel Xeon).", "r²SCAN single point with electric field gradients on a coarser k-mesh as a check (10 atoms, 1,350 k-points): 33 s on 4 vCPUs (Intel Xeon).", "r²SCAN single point (10 atoms, 676 k-points): 18 s on 4 vCPUs (AMD EPYC).", "Together these used 10 vCPU-minutes."]}}